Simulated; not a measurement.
{"formula": "Fe2CoZn", "space_group": "P4/mmm", "property": "magnetocrystalline anisotropy and orbital moments", "method": {"name": "r²SCAN with spin–orbit coupling, in the projected form, by second variation, summed by tetrahedra, without the spins' canting", "program": "dft", "known_error": "On 20 ferromagnetic metals in our tests, given their measured structures and orders, it had the measured easy direction for 16 and the anisotropy constant within a factor of two for 10, but another order can reverse its sign. r²SCAN has no unique form for spins that can tilt. On 60 random magnets with small cells, in the DFT code but with smearing, older PAW data and coarser k-meshes, the spin–orbit part in its multicollinear form, which we trust less, differed from the projected form's by a median of 21%, and had the other sign for 6."}, "notes": ["The anisotropy field is 2K/M, the magnetic hardness is √(K/μ₀M²), and the bound on the energy product is for a coercivity as large as that field.", "The anisotropy is for 0 K, and includes the dipolar energy. We haven't tested the orbital moments against measurements.", "The remaining notes are on the crystal's structure and ground state.", "r²SCAN puts the magnetic metals Cr, Fe and Co too low in energy beside many of their compounds, so one that has been made can seem unstable, most of all where that element is among its competing phases.", "r²SCAN can give a metal moments that are too large, or that the real one lacks, and can choose the wrong order."], "values": {"anisotropy_constant_MJ_per_m3": 2.04, "anisotropy_energy_meV_per_magnetic_atom": 0.2, "easy_axis": "c", "direction_is_clear_of_the_k_point_error": true, "anisotropy_field_T": 3.0, "magnetic_hardness_parameter": 0.93, "bound_on_the_energy_product_kJ_per_m3": 583, "spin_magnetisation_T": 1.71, "orbital_moments_μB": {"spins along c": {"Fe": 0.058, "Co": 0.077, "Zn": -0.003}, "spins along a": {"Fe": 0.051, "Co": 0.07, "Zn": -0.003}}}, "structure": {"cell": {"a": 3.656, "c": 3.544}, "sites": [["Fe", "2e", 0, 0.5, 0.5], ["Co", "1a", 0, 0, 0], ["Zn", "1c", 0.5, 0.5, 0]], "relaxed_in": "r²SCAN", "starting_structure": "a calculated one from the Alexandria database"}, "ground_state": {"method": "r²SCAN", "program": "dft", "energy_above_hull_meV_per_atom": 88, "magnetic_order": "ferromagnetic"}, "notes_on_the_results": {"notes": ["Spin–orbit coupling is added to the collinear state by second variation. In r²SCAN the spin moments within atomic spheres are Fe 2.78, Co 1.83, Zn −0.09 μB. The magnetic atoms are taken to be those of Fe and Co.", "The easy axis is c. Spins at right angles to it, along a, cost 0.201 meV per magnetic atom more, so K = 2.04 MJ/m³, to within about 0.01 from the k-points and how they are summed.", "In meV per magnetic atom, the energy along a less that along c is made of +0.212 from spin–orbit coupling in second variation with smearing, +0.000 from removing the smearing and −0.012 from the dipolar fields between the atoms (without a sample's shape). Half the change in each element's spin–orbit energy is Fe +0.167, Co +0.038, Zn +0.004. That splits what two elements cause together equally between them, and would add up to the first part if second order were exact.", "Orbital moments are means over a site's atoms, projected on orthogonalised (Löwdin) atomic orbitals, in second variation, and positive where parallel to the atom's spin.", "The dipolar part is summed over the spin density of the run without spin–orbit coupling. It leaves out each atom's field on itself, taking an atom to be all the points that lie nearest to it. With touching spheres as the atoms, it would be −0.011 meV per magnetic atom, in place of −0.012.", "In its projected form, r²SCAN sees the spin density only along the direction that is being tested, so a tilt of the spins away from that direction has no exchange field. Symmetry lets the spins cant when they lie along some of these directions. The projected form leaves out the energy of that canting, which can exceed the whole anisotropy, and reverse its sign.", "The finest k-mesh has 6,912 points. The directions' energies are summed on it by tetrahedra, which have no smearing but converge more slowly with the k-mesh. The density, the spin and orbital moments and the elements' shares have a Gaussian smearing of 0.1 eV. The PAW data and the cutoff, of 561 eV, are the defaults of the DFT code."]}, "run_times": {"this_property": ["r²SCAN single point (4 atoms, 864 k-points, spin-polarised): 9 s on 4 vCPUs (Intel Xeon).", "NumPy and SciPy, dipolar sum over the spin density: 1 s on 4 vCPUs (Intel Xeon).", "r²SCAN single point with force-theorem magnetic anisotropy, continued from the converged state (4 atoms, 864 k-points, 6,912-point k-mesh for the non-self-consistent bands, spin-polarised): 75 s on 4 vCPUs (Intel Xeon).", "Together these used 5.7 vCPU-minutes."]}}